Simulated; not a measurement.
{"formula": "Ba8Bi5I", "space_group": "I-4", "property": "orbital make-up of the electronic states", "method": {"name": "r²SCAN+rVV10, with Löwdin's projections of the states", "program": "our DFT code", "known_error": "In our tests on 61 crystals, our DFT code and VASP agreed within 0.05 eV on a centre and 1 point on a share nine times in ten, but another choice of orbitals often changes a share by 10 to 60% of itself, and typically moves a centre by 0.1 eV, or by 0.3 for an early metal's d and 0.7 for a metal's p."}, "notes": ["Our DFT code projects the states on free atoms' orbitals, made orthogonal by Löwdin's method, and our own script averages over energy, so counts and shares are approximate.", "A shell's centre is the mean energy of the middle 80% of its filled states, over all its element's atoms, and its marks are the means around their 10% and 90% points. Its count includes its share of the bonds, so a formally empty shell has one too.", "Energies are from the valence-band top, and states are counted down to −17 eV. A shell may have gaps between its marks, so its centre is a mean and needn't be a level. Weight in a distant band can pull a mark far out, and the centre too.", "The shares of the highest filled and the lowest empty state are means over any states that are degenerate with them. Those within 0.3 eV can differ, since a flatter band nearby can outweigh that state.", "The rest of the states lies in shells that aren't named, such as most elements' outer s, or in no orbital, as between the atoms. Most metals' empty p shells aren't projected on, so their neighbours' counts and shares take in part of that weight.", "The empty d shell of Ba is projected on for the shares, and not for the counts.", "The d shell of Ba is wide enough to take in part of the neighbours' states, so its weight in the filled states can be too high.", "These states are calculated without spin–orbit coupling, which would split Ba 5p, Bi 6p and I 5p, and could mix or swap the make-up of the band edges.", "The remaining notes are on the crystal's structure and ground state.", "The ground state's two gaps alone don't show whether spin–orbit coupling has inverted the bands.", "Without spin–orbit coupling, the gap in r²SCAN+rVV10 of a compound of Pb, Bi or Po can be far wider than the real one, as it is in PbTe and Bi₂Te₃.", "With spin–orbit coupling a gap in r²SCAN+rVV10 is usually too narrow, unless the bands are inverted, so it needn't be nearer the real one than the gap without."], "values": {"filled_shells": {"Ba 5p": {"electrons_per_atom": 6.0, "centre_eV": -13.72, "lower_mark_eV": -14.0, "upper_mark_eV": -13.5}, "Bi 6s": {"electrons_per_atom": 1.8, "centre_eV": -9.44, "lower_mark_eV": -9.9, "upper_mark_eV": -9.3}, "Bi 6p": {"electrons_per_atom": 5.0, "centre_eV": -0.96, "lower_mark_eV": -1.8, "upper_mark_eV": -0.3}, "I 5p": {"electrons_per_atom": 5.7, "centre_eV": -4.45, "lower_mark_eV": -4.5, "upper_mark_eV": -4.3}}, "shares_within_0.3_eV_of_the_valence_band_top_percent": {"Bi 6p": 71, "Ba 5d": 24, "the rest": 4}, "shares_within_0.3_eV_of_the_conduction_band_bottom_percent": {"Ba 5d": 88, "Bi 6p": 3, "Bi 6s": 1, "the rest": 8}, "shares_of_the_highest_filled_state_percent": {"Bi 6p": 77, "Ba 5d": 17, "I 5p": 2, "the rest": 4}, "shares_of_the_lowest_empty_state_percent": {"Ba 5d": 89, "Bi 6s": 1, "the rest": 9}}, "structure": {"cell": {"a": 10.618, "c": 10.602}, "sites": [["Ba", "8g", 0.0729, 0.3159, 0.9358], ["Ba", "8g", 0.0759, 0.1683, 0.3032], ["Bi", "2a", 0, 0, 0], ["Bi", "8g", 0.1303, 0.2481, 0.6204], ["I", "2c", 0, 0.5, 0.25]], "relaxed_in": "r²SCAN+rVV10", "starting_structure": "a calculated one from the Alexandria database"}, "ground_state": {"method": "r²SCAN+rVV10", "program": "our DFT code", "energy_above_hull_meV_per_atom": 0, "magnetic_order": "none"}, "notes_on_the_results": {"notes": ["The highest energy at which Ba 5p holds most of the states is −13.46 eV, and the next band begins 3.65 eV above that."]}, "run_times": {"this_property": ["Our DFT code, r²SCAN+rVV10 single point with density of states, 2 runs (14 atoms, 4×4×4 k-mesh, 8×8×8 k-mesh for the density of states): 69 to 73 s each on 16 vCPUs (AMD EPYC).", "Of these, the runs added for the analysis of the shells (methods run: r²SCAN+rVV10) used 18 vCPU-minutes.", "Of these, the runs added for the analysis of the band edges (methods run: r²SCAN+rVV10) used 19 vCPU-minutes.", "A calculation may also rest on runs that weren't added for it."]}}